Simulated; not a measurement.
{"series": "on zinc-blende ZnS(110), with one H₂S for each top Zn, a third of them split into SH and H: MCl₄ binds at S–H and loses Cl as HCl", "what_changes": "the central atom M", "about": "These values are gathered from the members' own records, and the series may have further members that aren't given here. A pair of members is compared in the methods that have both. The methods disagree on it if two put it in opposite orders, each by more than any stated margin, and it's otherwise too close to tell if one is within that margin. Signs are counted likewise. A percentage is null where the mean size is within the margin. Agreement between methods doesn't show that they're right.", "quantities": [{"quantity": "the barrier from the lowest earlier minimum on the surface to the saddle, in eV", "methods_and_checks": ["Plane-wave PAW DFT on slabs in the DFT code, with no zero-point terms. A learned potential proposed the structures, r²SCAN+rVV10 converged them, and any other method is a single point on those. This sort of step missed our check against measurements. Against 4 measured apparent activation energies, of silanes with silica's OH and of water with Al–CH₃, with zero-point terms added, r²SCAN+rVV10 was off by 0.27 eV on average (31% of their mean size), and too low in 2. On the same structures the error was 0.26 eV (30%) in HSE06-D3(BJ), 0.28 eV (33%) in rev-vdW-DF2, 0.48 eV (56%) in RPBE. Of 5 differences over 0.3 eV between those cases, r²SCAN+rVV10 had the right sign in 3, and was off by 0.45 eV (55%) on average. One reference was measured in supercritical CO₂, and one is our slope through two measured rates. No barrier of a metal precursor, or on a nitride, was checked. As a rough test of energies, one molecule's ligand exchanges in r²SCAN+rVV10 released this share of a whole cycle's measured heat, which includes the film's condensation: 72% for Al₂O₃. RPBE has no dispersion term, so can put a state that dispersion binds, as it does a large adsorbed molecule, far too high. The methods' agreement is therefore also counted without it."], "members": [{"member": "Hf", "r²SCAN+rVV10": 0.74, "HSE06-D3(BJ)": 0.74, "rev-vdW-DF2": 0.71, "RPBE": 0.63, "ωB97M-V": 0.72}, {"member": "Ti", "r²SCAN+rVV10": 0.72, "HSE06-D3(BJ)": 0.78, "rev-vdW-DF2": 0.73, "RPBE": 0.77, "ωB97M-V": 0.87}], "agreement": {"margin": 0.03, "all methods but RPBE": {"on_each_member's_sign": {"agree": 2, "disagree": 0}, "on_each_pair's_order": {"agree": 0, "disagree": 0, "too_close_to_tell": 1}}, "all methods": {"on_each_member's_sign": {"agree": 2, "disagree": 0}, "on_each_pair's_order": {"agree": 0, "disagree": 0, "too_close_to_tell": 1}}, "HSE06-D3(BJ) against r²SCAN+rVV10": {"on_each_member's_sign": {"agree": 2, "disagree": 0}, "on_each_pair's_order": {"agree": 0, "disagree": 0, "too_close_to_tell": 1}, "mean_difference": 0.03, "mean_absolute_difference_as_percent_of_the_mean_size": 4.1, "mean_absolute_difference_in_changes_between_members_as_percent_of_their_mean_size": null}, "rev-vdW-DF2 against r²SCAN+rVV10": {"on_each_member's_sign": {"agree": 2, "disagree": 0}, "on_each_pair's_order": {"agree": 0, "disagree": 0, "too_close_to_tell": 1}, "mean_difference": -0.01, "mean_absolute_difference_as_percent_of_the_mean_size": 2.7, "mean_absolute_difference_in_changes_between_members_as_percent_of_their_mean_size": null}, "ωB97M-V against r²SCAN+rVV10": {"on_each_member's_sign": {"agree": 2, "disagree": 0}, "on_each_pair's_order": {"agree": 0, "disagree": 0, "too_close_to_tell": 1}, "mean_difference": 0.065, "mean_absolute_difference_as_percent_of_the_mean_size": 11.6, "mean_absolute_difference_in_changes_between_members_as_percent_of_their_mean_size": null}, "RPBE against r²SCAN+rVV10": {"on_each_member's_sign": {"agree": 2, "disagree": 0}, "on_each_pair's_order": {"agree": 0, "disagree": 0, "too_close_to_tell": 1}, "mean_difference": -0.03, "mean_absolute_difference_as_percent_of_the_mean_size": 11.0, "mean_absolute_difference_in_changes_between_members_as_percent_of_their_mean_size": null}}}, {"quantity": "the largest rise on the whole way from the reactants to the products, any desorption included, in eV", "methods_and_checks": ["Plane-wave PAW DFT on slabs in the DFT code, with no zero-point terms. A learned potential proposed the structures, r²SCAN+rVV10 converged them, and any other method is a single point on those. This sort of step missed our check against measurements. Against 4 measured apparent activation energies, of silanes with silica's OH and of water with Al–CH₃, with zero-point terms added, r²SCAN+rVV10 was off by 0.27 eV on average (31% of their mean size), and too low in 2. On the same structures the error was 0.26 eV (30%) in HSE06-D3(BJ), 0.28 eV (33%) in rev-vdW-DF2, 0.48 eV (56%) in RPBE. Of 5 differences over 0.3 eV between those cases, r²SCAN+rVV10 had the right sign in 3, and was off by 0.45 eV (55%) on average. One reference was measured in supercritical CO₂, and one is our slope through two measured rates. No barrier of a metal precursor, or on a nitride, was checked. As a rough test of energies, one molecule's ligand exchanges in r²SCAN+rVV10 released this share of a whole cycle's measured heat, which includes the film's condensation: 72% for Al₂O₃. RPBE has no dispersion term, so can put a state that dispersion binds, as it does a large adsorbed molecule, far too high. The methods' agreement is therefore also counted without it."], "members": [{"member": "Hf", "r²SCAN+rVV10": 0.99, "HSE06-D3(BJ)": 0.93, "rev-vdW-DF2": 0.88, "RPBE": 0.85, "ωB97M-V": 0.95}, {"member": "Ti", "r²SCAN+rVV10": 0.77, "HSE06-D3(BJ)": 0.78, "rev-vdW-DF2": 0.73, "RPBE": 1.18, "ωB97M-V": 0.87}], "agreement": {"margin": 0.03, "all methods but RPBE": {"on_each_member's_sign": {"agree": 2, "disagree": 0}, "on_each_pair's_order": {"agree": 1, "disagree": 0}}, "all methods": {"on_each_member's_sign": {"agree": 2, "disagree": 0}, "on_each_pair's_order": {"agree": 0, "disagree": 1}}, "HSE06-D3(BJ) against r²SCAN+rVV10": {"on_each_member's_sign": {"agree": 2, "disagree": 0}, "on_each_pair's_order": {"agree": 1, "disagree": 0}, "mean_difference": -0.025, "mean_absolute_difference_as_percent_of_the_mean_size": 4.0, "mean_absolute_difference_in_changes_between_members_as_percent_of_their_mean_size": 31.8}, "rev-vdW-DF2 against r²SCAN+rVV10": {"on_each_member's_sign": {"agree": 2, "disagree": 0}, "on_each_pair's_order": {"agree": 1, "disagree": 0}, "mean_difference": -0.075, "mean_absolute_difference_as_percent_of_the_mean_size": 8.5, "mean_absolute_difference_in_changes_between_members_as_percent_of_their_mean_size": 31.8}, "ωB97M-V against r²SCAN+rVV10": {"on_each_member's_sign": {"agree": 2, "disagree": 0}, "on_each_pair's_order": {"agree": 1, "disagree": 0}, "mean_difference": 0.03, "mean_absolute_difference_as_percent_of_the_mean_size": 8.0, "mean_absolute_difference_in_changes_between_members_as_percent_of_their_mean_size": 63.6}, "RPBE against r²SCAN+rVV10": {"on_each_member's_sign": {"agree": 2, "disagree": 0}, "on_each_pair's_order": {"agree": 0, "disagree": 1}, "mean_difference": 0.135, "mean_absolute_difference_as_percent_of_the_mean_size": 31.2, "mean_absolute_difference_in_changes_between_members_as_percent_of_their_mean_size": 250.0}}}, {"quantity": "the saddle's energy from the gas, in eV"}, {"quantity": "the adsorption energy, in eV", "methods_and_checks": ["Plane-wave PAW DFT on slabs in the DFT code, with no zero-point terms. A learned potential proposed the structures, r²SCAN+rVV10 converged them, and any other method is a single point on those. This sort of step missed our check against measurements. Against 4 measured apparent activation energies, of silanes with silica's OH and of water with Al–CH₃, with zero-point terms added, r²SCAN+rVV10 was off by 0.27 eV on average (31% of their mean size), and too low in 2. On the same structures the error was 0.26 eV (30%) in HSE06-D3(BJ), 0.28 eV (33%) in rev-vdW-DF2, 0.48 eV (56%) in RPBE. Of 5 differences over 0.3 eV between those cases, r²SCAN+rVV10 had the right sign in 3, and was off by 0.45 eV (55%) on average. One reference was measured in supercritical CO₂, and one is our slope through two measured rates. No barrier of a metal precursor, or on a nitride, was checked. As a rough test of energies, one molecule's ligand exchanges in r²SCAN+rVV10 released this share of a whole cycle's measured heat, which includes the film's condensation: 72% for Al₂O₃. RPBE has no dispersion term, so can put a state that dispersion binds, as it does a large adsorbed molecule, far too high. The methods' agreement is therefore also counted without it."], "members": [{"member": "Hf", "r²SCAN+rVV10": -1.07, "HSE06-D3(BJ)": -1.26, "rev-vdW-DF2": -0.89, "RPBE": 0.22, "ωB97M-V": -1.18}, {"member": "Ti", "r²SCAN+rVV10": -0.63, "HSE06-D3(BJ)": -0.82, "rev-vdW-DF2": -0.53, "RPBE": 0.4, "ωB97M-V": -0.7}], "agreement": {"margin": 0.03, "all methods but RPBE": {"on_each_member's_sign": {"agree": 2, "disagree": 0}, "on_each_pair's_order": {"agree": 1, "disagree": 0}}, "all methods": {"on_each_member's_sign": {"agree": 0, "disagree": 2}, "on_each_pair's_order": {"agree": 1, "disagree": 0}}, "HSE06-D3(BJ) against r²SCAN+rVV10": {"on_each_member's_sign": {"agree": 2, "disagree": 0}, "on_each_pair's_order": {"agree": 1, "disagree": 0}, "mean_difference": -0.19, "mean_absolute_difference_as_percent_of_the_mean_size": 22.4, "mean_absolute_difference_in_changes_between_members_as_percent_of_their_mean_size": 0.0}, "rev-vdW-DF2 against r²SCAN+rVV10": {"on_each_member's_sign": {"agree": 2, "disagree": 0}, "on_each_pair's_order": {"agree": 1, "disagree": 0}, "mean_difference": 0.14, "mean_absolute_difference_as_percent_of_the_mean_size": 16.5, "mean_absolute_difference_in_changes_between_members_as_percent_of_their_mean_size": 18.2}, "ωB97M-V against r²SCAN+rVV10": {"on_each_member's_sign": {"agree": 2, "disagree": 0}, "on_each_pair's_order": {"agree": 1, "disagree": 0}, "mean_difference": -0.09, "mean_absolute_difference_as_percent_of_the_mean_size": 10.6, "mean_absolute_difference_in_changes_between_members_as_percent_of_their_mean_size": 9.1}, "RPBE against r²SCAN+rVV10": {"on_each_member's_sign": {"agree": 0, "disagree": 2}, "on_each_pair's_order": {"agree": 1, "disagree": 0}, "mean_difference": 1.16, "mean_absolute_difference_as_percent_of_the_mean_size": 136.5, "mean_absolute_difference_in_changes_between_members_as_percent_of_their_mean_size": 59.1}}}, {"quantity": "the reaction energy, in eV"}]}